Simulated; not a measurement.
{"formula": "IrCuCdH6", "space_group": "C2", "property": "Mössbauer parameters", "of": {"nucleus": "193Ir"}, "method": {"name": "r²SCAN", "program": "dft", "known_error": "These runs use's own PAW data, which differ from the ground state's."}, "notes": ["Spin–orbit coupling is left out, which can move the gradients at and beside Ir. In our tests it moved some heavy elements' by next to nothing, and Bi's in Bi₂Se₃ by over half."], "values": {"sites": {"Ir": {"isomer_shift_mm_per_s": 0.15, "quadrupole_splitting_mm_per_s": 2.59, "Vzz_1e21_V_per_m2": 16.7, "asymmetry": 0.14, "Vzz_axis": "along c"}}}, "structure": {"cell": {"a": 5.089, "b": 7.655, "c": 5.055, "beta": 112.4}, "sites": [["Ir", "2a", 0, 0, 0], ["Cu", "2a", 0, 0.3486, 0], ["Cd", "2b", 0, 0.8845, 0.5], ["H", "4c", 0.1461, 0.1579, 0.2451], ["H", "4c", 0.1954, 0.8375, 0.1976], ["H", "4c", 0.2035, 0.5387, 0.0583]], "relaxed_in": "r²SCAN", "starting_structure": "a calculated one from the Alexandria database"}, "ground_state": {"method": "r²SCAN", "program": "dft", "energy_above_hull_meV_per_atom": 35, "magnetic_order": "none"}, "notes_on_the_results": {"notes": ["The parameters are for atoms at rest. Velocities are for the γ ray of 73 keV. The splitting has the sign of eQVzz, for the ground level's tabulated quadrupole moment Q of +751 mb (Stone, IAEA, INDC(NDS)-0833, 2021).", "By Löwdin's projections in the DFT code, Ir's d orbitals hold 8.12 electrons, and dxy + dx²−y² − (dxz + dyz)/2 − dz² is −0.05, with z along the axis of Vzz. These counts move charge from anions to cations, so they compare only between sites with like neighbours, and to about 0.03 electron. A positive imbalance makes Vzz more positive, but uneven p orbitals, which aren't counted, often outweigh it.", "The isomer shift is against Ir metal, from the density at the nucleus by a straight line that is fitted to the measured shifts of 7 sites. So few sites make the known error itself unsure, and five of them are complex ions, which we calculated in salts of our own choice.", "The remaining notes are on the crystal's structure and ground state.", "At its size, the gap in r²SCAN is typically 20 to 40% too narrow, by our tests, and can be under half the real one."]}, "run_times": {"this_property": ["r²SCAN single point with electric field gradients (9 atoms, 448 k-points): 20 s on 4 vCPUs (Intel Xeon).", "r²SCAN single point (9 atoms, 448 k-points): 36 s on 4 vCPUs (Intel Xeon).", "Together these used 3.7 vCPU-minutes."]}}